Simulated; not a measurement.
{"title": "Further dissociation, on bare W(110): first AlMe₃ monomer dissociates at its bond to Me; then the fragment gives Me to the face; and in this step the fragment gives Me to the face", "sort": "further dissociation", "process": "Steps of this sort occur in chemical vapour and atomic layer deposition. These molecules and this surface are one of many combinations that were calculated for comparison, and need not be a working process.", "equation": "AlMe* → Al* + Me*", "notation": "A star marks what is bound to the surface. Me is methyl.", "surface": "bare W(110), carrying the product of AlMe₃ → AlMe₂* + Me*, and then of AlMe₂* → AlMe* + Me*. Its Al atom is bonded to four W of the face's own", "molecules": ["AlMe₃, trimethylaluminium (TMA)"], "series": [{"series": "on several surfaces: first AlMe₃ monomer dissociates at its bond to Me; then the fragment gives Me to the face; and in this step the fragment gives Me to the face", "what_changes": "the surface", "here": "bare W(110)"}, {"series": "on bare W(110): AlMe₃ monomer loses one Me after another, the first as it arrives from the gas", "what_changes": "the number of ligands already lost", "here": 2}], "method": {"slab": "The slab was cut from the bulk crystal, with 4 atomic layers. The lowest 2 are held at the bulk's places. The cell has r²SCAN+rVV10's own lattice constants. For this record DFT relaxed all but the 32 held atoms of the slab's 77 (AlW₆₄C₃H₉), in a periodic cell of 10.95 by 10.95 Å at 109° (1.13 nm²) that is 25 Å high.", "dft": "Plane-wave PAW DFT in our DFT code, with a cutoff of 510 eV (around which the plane waves fade out), a 3×3 mesh of k-points centred on Γ, Gaussian smearing of 0.2 eV and a dipole correction. Structures were converged on r²SCAN+rVV10's own forces, to 0.03 eV/Å unless a doubt says otherwise, by our optimiser, in which a learned potential only chooses the next point. Each energy is then a single point with a search for lower electronic states, magnetic ones included. The values in rev-vdW-DF2 and RPBE are such single points on r²SCAN+rVV10's structures, and not those methods' own minima or saddles. RPBE has no dispersion term, so can put a state that dispersion binds, as it does a large adsorbed molecule, far too high.", "search": "Paths were searched with the potential PET-MAD (PET-MAD-S 1.6, learned from r²SCAN without spin), with D3(BJ) added. From 3 choices of reacting atoms it relaxed 207 poses with the bonds half made, tried to climb from 20 of them to saddles, and drove the bonds from 20 other starts, and found 25 paths, repeats included. A second learned potential made 132 further searches for saddles. The path that is given began as the second potential's proposal. 8 of the lowest paths were then tried in DFT. The record gives one that runs downhill from the gas if there is one, and otherwise the lowest, preferring those without side reactions. Each saddle has a negative curvature in DFT, and was followed down on both sides. A lower path, or another reaction altogether, may exist.", "zero_point_terms": "They are harmonic, from the vibrations of 9 atoms at and around the reacting bonds, with all the others held. Each is for r²SCAN+rVV10's own states, and needn't suit a method whose value is between others.", "warnings": "The optimiser's points go through the program's interface for dynamics, which can warn of a trajectory's energy whenever the search jumps to an unrelated structure. A real change of electronic state at a given structure shows against its single point, and is then listed as a doubt."}, "known_errors": ["This sort of step hasn't been checked against measurements. Where 17 of our saddles' energies from the gas were set against experiments, mostly for small molecules on silicon and metals, r²SCAN+rVV10 was off by 0.38 eV on average (70% of their mean size), and too low in 16. On the same structures the error was 0.30 eV (55%) in rev-vdW-DF2, 0.28 eV (51%) in RPBE.", "In 97 random steps of this kind, searched with one potential, a second search with twice the tries found a path more than 0.1 eV lower, or one with no barrier, in 16, where barriers averaged 0.9 eV. Three slower ones hadn't ended, and neither search can find a mechanism that wasn't among its routes.", "On our structures, mostly of non-metals, VASP's single points repeated 133 of r²SCAN+rVV10's barriers to 0.008 eV on average (1% of their mean size), and 159 reaction energies to 0.012 eV (1%). A finer k-mesh moved such values by under 0.01 eV on average (under 1%), and by 0.17 eV at most.", "Energies are electronic ones, extrapolated to no smearing, with no zero-point, thermal or entropy terms and no spin–orbit coupling. They hold for this slab and coverage, and the slab's size wasn't varied for this case."], "reacting_bonds": {"site_and_mechanism": "towards a W atom bonded to one Al and ten W", "bonds_to_break": ["Al65–C74"], "pairs_that_the_search_drew_together": ["C74–W63"]}, "outcome": "One saddle was found on the path.", "values": [{"quantity": "barrier", "definition": "The energy of the saddle less that of the surface before the step.", "eV": {"r²SCAN+rVV10": 0.72, "rev-vdW-DF2": 0.72, "RPBE": 1.07}, "agreement": "The slab's 2 methods with dispersion span 0.00 eV, or 0% of r²SCAN+rVV10's value.", "zero_point_term_to_add_eV": {"r²SCAN+rVV10": -0.04}}, {"quantity": "reverse barrier", "definition": "The energy of the saddle less that of the path's end.", "eV": {"r²SCAN+rVV10": 0.08, "rev-vdW-DF2": 0.14, "RPBE": 0.08}, "agreement": "The slab's 2 methods with dispersion span 0.06 eV.", "zero_point_term_to_add_eV": {"r²SCAN+rVV10": -0.02}}, {"quantity": "reaction energy", "definition": "The energy of the path's end less that of the surface before the step. It's negative where the step releases energy. The product is the minimum in which this path ends, and may not be the lowest.", "eV": {"r²SCAN+rVV10": 0.63, "rev-vdW-DF2": 0.58, "RPBE": 0.99}, "agreement": "The slab's 2 methods with dispersion agree on the sign, and span 0.05 eV, or 8% of r²SCAN+rVV10's value. RPBE, without dispersion, has the same sign as r²SCAN+rVV10.", "zero_point_term_to_add_eV": {"r²SCAN+rVV10": -0.02}}, {"quantity": "reaction energy to the lowest product found", "definition": "The same equation's energy, to the lowest product of a separate search over sites and conformers, which a learned potential proposed and DFT relaxed. No path to that product was calculated. This case's series take this value. Its route or site, before it relaxed: towards a W atom bonded to one Al and ten W. In it Al65 is bonded to W52, W63, W64 and W51; C74 is bonded to H76, H77, H75, W50, W62 and W51.", "eV": {"r²SCAN+rVV10": 0.02, "rev-vdW-DF2": 0.07, "RPBE": 0.55}, "agreement": "The slab's 2 methods with dispersion agree on the sign, and span 0.05 eV."}], "rate_constants": {"about": "log₁₀ of rates in s⁻¹ over one saddle at one site, by harmonic transition-state theory. Each takes its method's energies, and r²SCAN+rVV10's quantum vibrations of the atoms that the zero-point terms cover, with those under 50 cm⁻¹ raised to that. The spread is that of the methods with dispersion. It isn't the whole error, since tunnelling, other paths, anharmonic motion and the other atoms' entropy are left out. None is given where a barrier is too low for the theory, or from a molecule that the method binds by under 3kT. They haven't been checked against measurements, and aren't rates of growth or etching.", "tables": [{"of": "From the surface before the step over the saddle.", "rates": [{"celsius": 100, "log10_per_second": {"r²SCAN+rVV10": 2.1, "rev-vdW-DF2": 2.2, "RPBE": -2.6}, "spread_in_decades": 0.1}, {"celsius": 200, "log10_per_second": {"r²SCAN+rVV10": 4.0, "rev-vdW-DF2": 4.0, "RPBE": 0.3}, "spread_in_decades": 0.0}, {"celsius": 300, "log10_per_second": {"r²SCAN+rVV10": 5.3, "rev-vdW-DF2": 5.3, "RPBE": 2.2}, "spread_in_decades": 0.0}, {"celsius": 400, "log10_per_second": {"r²SCAN+rVV10": 6.1, "rev-vdW-DF2": 6.1, "RPBE": 3.5}, "spread_in_decades": 0.0}]}, {"of": "Backwards from the path's end over the saddle.", "rates": [{"celsius": 100, "log10_per_second": {"r²SCAN+rVV10": 11.5, "rev-vdW-DF2": 10.8, "RPBE": 11.5}, "spread_in_decades": 0.7}, {"celsius": 200, "log10_per_second": {"r²SCAN+rVV10": 11.7, "rev-vdW-DF2": 11.2, "RPBE": 11.7}, "spread_in_decades": 0.5}, {"celsius": 300, "log10_per_second": {"r²SCAN+rVV10": 11.9, "rev-vdW-DF2": 11.4, "RPBE": 11.9}, "spread_in_decades": 0.5}, {"celsius": 400, "log10_per_second": {"r²SCAN+rVV10": 12.0, "rev-vdW-DF2": 11.6, "RPBE": 12.0}, "spread_in_decades": 0.4}]}]}, "states": {"about": "All of these are r²SCAN+rVV10's, unless a key names another method. An atom's number is its place in the cell, and a bonded neighbour is any atom within about 1.3 times the sum of the covalent radii, which at a saddle can be a mere contact. Energies count from the surface before the step, with any arriving gas far away. An imaginary wavenumber is from DFT's curvature along a direction that the optimiser's model gave, so its size is a lower limit. Stiff vibrations are the harmonic ones above 1300 cm⁻¹, of the atoms around the reacting bonds alone. A d band's centre is taken from 10 eV below the Fermi level to 5 eV above. The dipole is the whole cell's, and is positive where its positive end is on top.", "in_order": [{"state": "the surface before the step", "is": "a minimum", "energy_eV": 0.0, "lengths_Å": {"Al65–C74": 1.96, "C74–W63": 4.35}, "stiff_vibrations_per_cm": [1437, 1438, 3016, 3095, 3097], "bonded_neighbours_Å": {"W63": "Al65 2.63, 10 W at 2.67 to 3.26", "Al65": "C74 1.96, W63 2.63, W52 2.64, W51 2.95, W64 3.01", "C74": "H75 1.09, H76 1.09, H77 1.09, Al65 1.96"}, "bader_charges_e": {"W63": -0.46, "Al65": 1.58, "C74": -0.75}, "work_function_eV": 4.31, "d_band_centres_from_the_fermi_level_eV": {"W63": -0.32}, "dipole_e_Å": 0.47}, {"state": "the path's start", "is": "a minimum", "energy_eV": 0.0, "lengths_Å": {"Al65–C74": 1.96, "C74–W63": 4.34}}, {"state": "the saddle", "is": "a saddle", "energy_eV": 0.72, "lengths_Å": {"Al65–C74": 2.21, "C74–W63": 2.35}, "imaginary_wavenumber_per_cm": 100, "stiff_vibrations_per_cm": [1374, 1391, 2582, 2701, 3077], "bonded_neighbours_Å": {"W63": "C74 2.35, Al65 2.55, 10 W at 2.68 to 3.27", "Al65": "H77 2.00, C74 2.21, W52 2.54, W63 2.55, W64 2.89, W51 3.03", "C74": "H75 1.09, H76 1.12, H77 1.14, Al65 2.21, W63 2.35"}, "bader_charges_e": {"W63": -0.09, "Al65": 0.97, "C74": -0.61}, "work_function_eV": 3.92, "dipole_e_Å": 0.72, "other_bonds_since_the_reactants": "Al65–H77 formed"}, {"state": "the path's end", "is": "a minimum", "energy_eV": 0.63, "lengths_Å": {"Al65–C74": 2.88, "C74–W63": 2.37}, "stiff_vibrations_per_cm": [1343, 1488, 2360, 2982, 3060], "bonded_neighbours_Å": {"W63": "C74 2.37, Al65 2.63, 10 W at 2.68 to 3.31", "Al65": "W52 2.52, W63 2.63, W64 2.77, W51 3.17", "C74": "H75 1.09, H77 1.10, H76 1.16, W62 2.37, W63 2.37"}, "bader_charges_e": {"W63": -0.07, "Al65": 0.72, "C74": -0.49}, "work_function_eV": 4.0, "dipole_e_Å": 0.68, "other_bonds_since_the_reactants": "W62–C74 and W62–H76 formed"}]}, "structures": {"about": "Positions in Å of the reacting groups and the atoms that hold them, with the vacuum along +z. The slab is periodic in its plane, so two bonded atoms may be printed a cell apart. The minima and saddles are r²SCAN+rVV10's.", "the path's start": "W51 5.44 0.02 12.69; W52 4.60 2.62 12.63; W62 3.66 -2.59 12.65; W63 2.71 -0.04 12.64; W64 1.83 2.56 12.69; Al65 3.66 1.29 14.70; C74 3.64 1.30 16.65; H75 2.80 1.89 17.03; H76 3.54 0.28 17.04; H77 4.56 1.73 17.06", "the saddle": "W51 5.49 0.04 12.63; W52 4.60 2.60 12.65; W62 3.67 -2.58 12.68; W63 2.69 -0.05 12.68; W64 1.82 2.56 12.71; Al65 3.60 1.34 14.62; C74 3.04 -0.78 14.89; H75 2.07 -0.98 15.34; H76 3.61 -1.75 14.87; H77 3.64 -0.32 15.74", "the path's end": "W51 5.48 0.05 12.65; W52 4.61 2.63 12.62; W62 3.67 -2.58 12.70; W63 2.70 -0.08 12.73; W64 1.81 2.55 12.70; Al65 3.52 1.55 14.62; C74 3.26 -1.32 14.67; H75 2.36 -1.23 15.27; H76 3.39 -2.47 14.69; H77 4.12 -1.00 15.27"}, "run_times": ["search for the lowest product with the learned potential PET-MAD and D3(BJ), 3 runs (77 atoms): 151 to 327 s each on 16 vCPUs (AMD EPYC).", "first guesses at the step's saddles with the learned potential PET-MAD and D3(BJ), 3 runs (77 atoms): 176 to 416 s each on 16 vCPUs (AMD EPYC, Intel Xeon).", "relaxations with a learned potential, and not DFT, 3 runs (77 atoms): 15 to 20 s each on one shared H100.", "checks of the proposed structures with the learned potential PET-MAD and D3(BJ), 4 runs (77 atoms): 14 to 88 s each on 8 vCPUs (AMD EPYC, Intel Xeon).", "r²SCAN+rVV10 relaxation in our DFT code, with the learned potential PET-MAD choosing the steps, 15 runs (64 to 77 atoms): 88 to 398 s each on 16 vCPUs (AMD EPYC, Intel Xeon).", "r²SCAN+rVV10 single point in our DFT code, with a search for lower electronic states, 18 runs (64 to 77 atoms): 454 to 1,795 s each on 16 vCPUs (AMD EPYC, Intel Xeon).", "r²SCAN+rVV10 relaxation of a molecule in our DFT code, with the learned potential PET-MAD choosing the steps (13 atoms): 20 s on 8 vCPUs (AMD EPYC).", "r²SCAN+rVV10 single point of a molecule in our DFT code, with a search for lower electronic states (13 atoms): 33 s on 8 vCPUs (AMD EPYC).", "search for the step's paths with the learned potential PET-MAD and D3(BJ) (77 atoms): 1,394 s on 16 vCPUs (AMD EPYC).", "searches for saddles and their ends with a learned potential, and not DFT, 3 runs (77 atoms): 15 to 91 s each on one shared H100.", "turning groups about their bonds, with no energies: 2 s on 4 vCPUs (AMD EPYC).", "r²SCAN+rVV10 search for saddles and their ends in our DFT code, with the learned potential PET-MAD choosing the steps (77 atoms): 7,648 s on 16 vCPUs (Intel Xeon).", "rev-vdW-DF2 single point in our DFT code, with a search for lower electronic states, 2 runs (77 atoms): 562 to 850 s each on 16 vCPUs (Intel Xeon).", "RPBE single point in our DFT code, with a search for lower electronic states, 2 runs (77 atoms): 411 to 543 s each on 16 vCPUs (AMD EPYC, AMD EPYC 9755).", "rev-vdW-DF2 single points on 2 structures in our DFT code, with a search for lower electronic states (77 atoms): 764 s on 16 vCPUs (AMD EPYC).", "RPBE single points on 2 structures in our DFT code, with a search for lower electronic states (77 atoms): 1,076 s on 16 vCPUs (Intel Xeon).", "r²SCAN+rVV10 force constants by finite differences in our DFT code, 3 runs (77 atoms): 2,048 to 2,798 s each on 16 vCPUs (AMD EPYC, AMD EPYC 9755, Intel Xeon)."]}